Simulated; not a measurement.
{"formula": "Rb2GaAlS4", "space_group": "Fddd", "property": "refractive index and optical absorption", "method": {"name": "r²SCAN+rVV10 by independent particles, moved to HSE06's gap, without excitons, local fields, phonons or spin–orbit coupling", "program": "dft", "known_error": "In our tests on 54 crystals with direct gaps over 1.2 eV, it missed the refractive index measured below the gap by 3% on average, while Abbe numbers were about a quarter too high, and absorption near the edge was often only half the measured."}, "notes": ["The remaining notes are on the crystal's structure and ground state.", "The gap in r²SCAN+rVV10 is typically 20 to 30% too narrow, by our tests."], "structure": {"origin_choice": 2, "cell": {"a": 5.761, "b": 13.247, "c": 23.266}, "sites": [["Rb", "16g", 0.125, 0.125, 0.4461], ["Ga", "8a", 0.125, 0.125, 0.125], ["Al", "8b", 0.125, 0.125, 0.625], ["S", "32h", 0.1206, 0.2804, 0.9275]], "relaxed_in": "r²SCAN+rVV10", "starting_structure": "a calculated one from the Alexandria database"}, "values": {"refractive_index_at_long_wavelengths": 1.94, "electronic_permittivity": 3.76, "refractive_index_at_589_nm": 1.99, "refractive_index_at_589_nm_by_polarisation": {"along a": 2.05, "along b": 1.97, "along c": 1.95}, "birefringence_at_long_wavelengths": 0.091, "birefringence_at_589_nm": 0.1, "abbe_number": 25, "onset_of_direct_absorption_at_1_per_μm_eV": 4.62, "onset_above_band_gap_eV": 0.48, "onset_of_direct_absorption_at_10_per_μm_eV": 5.05, "direct_absorption_at_589_nm_per_μm": 0, "efficiency_of_an_ideal_solar_cell_0.5_μm_thick_by_direct_absorption_percent": 0.0}, "ground_state": {"method": "r²SCAN+rVV10", "program": "dft", "energy_above_hull_meV_per_atom": 47, "magnetic_order": "none"}, "notes_on_the_results": {"notes": ["Every transition is moved up by 0.63 eV, which makes the least direct gap 4.14 eV, as in HSE06. That is also its band gap.", "The transition across r²SCAN+rVV10's least direct gap, at Γ, is weak: its Kane energy 2|p|²/m is 0.09 eV, as a mean over polarisations (0.26 along a, 0.00 along b and 0.00 along c). The first transition at that point whose mean Kane energy is 1 eV or more lies 0.44 eV higher.", "Direct absorption that is under 1 per μm, but can still matter in a thick piece, begins at the least direct gap of 4.14 eV.", "Some polarisation reaches 1 per μm at 4.58 eV, and at 4.76 eV all of them do, a spread of 0.18 eV. By axis, it is first reached at 4.76 eV along a, 4.64 eV along b and 4.58 eV along c.", "Up to 11 eV, the mean ε₂, smoothed by 0.1 eV, has a peak of 8.0 at 7.5 eV.", "The onsets share the error of HSE06's gap. In our tests on crystals other than halides to which it gave 4 to 6 eV, HSE06 missed 14 measured band gaps by 0.4 eV on average, nearly always too narrow, and 28 edges of absorption by as much, either way."]}, "run_times": {"this_property": ["HSE06 single point with band energies (16 atoms, 15 k-points, bands at 6 k-points): 10 s on 16 vCPUs (AMD EPYC).", "r²SCAN+rVV10 single point with independent-particle optics (16 atoms, 48 k-points, 24-point k-mesh for the optics, 137 bands, k·p interpolation between the k-points): 1.9 min on 4 vCPUs (Intel Xeon).", "r²SCAN+rVV10 single point with independent-particle optics (16 atoms, 48 k-points, 1 k-point for the optics, 39 empty bands): 60 s on 4 vCPUs (Intel Xeon).", "Together these used 14 vCPU-minutes."]}}